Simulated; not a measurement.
{"formula": "Ba(BF4)F", "space_group": "Pmn2_1", "property": "relaxed structure and formation energy", "method": {"name": "r²SCAN", "program": "our DFT code", "known_error": "On oxides and halides in our tests, it missed measured formation enthalpies by 0.07 eV per atom and volumes by 1% on average. Its competing phases and elements may have used one too. Put on one zero, their energies agreed within 0.13 meV per atom in nine of ten, but about one magnetic run in fifty ended in another state."}, "notes": ["A learned potential took the relaxation's first steps, and DFT finished it. No distortion of lower symmetry was looked for, except any that an order of spins or orbitals brings, so the crystal may be unstable against one.", "The hull is built from a list of measured and predicted phases of these elements, in the same method. Most of those were relaxed by a learned potential and then loosely by DFT, which in a few left the potential's cell as it was.", "A label such as F1 counts that element's sites, in the structure's order.", "The formation energy is relative to bcc Ba, α-rhombohedral B and F₂ molecules.", "The gap of a halide in r²SCAN is typically 25 to 35% too narrow, by our tests."], "values": {"formation_energy_eV_per_atom": -3.652, "energy_above_hull_meV_per_atom": 0, "cohesive_energy_eV_per_atom": 5.46, "band_gap_eV": 8.7, "gap_is_direct": false, "least_direct_gap_eV": 8.76, "density_g_per_cm3": 4.25, "volume_Å3_per_atom": 13.57, "magnetic_order": "none", "dimensions_of_bonding": 3, "is_polar": true, "nearest_neighbours_Å": {"B–F": 1.37, "Ba–F": 2.7}, "neighbours": {"Ba": "11 F at 2.70 to 2.99 Å", "B": "4 F (1 at 1.37, 1 at 1.40 and 2 at 1.41 Å)", "F1": "1 B at 1.37 Å and 1 Ba at 2.76 Å", "F2": "1 B at 1.40 Å and 2 Ba at 2.99 Å", "F3": "4 Ba (1 at 2.70, 1 at 2.72 and 2 at 2.77 Å)", "F4": "1 B at 1.41 Å and 2 Ba at 2.77 and 2.85 Å"}, "lowest_mixture_of_other_formulas": [{"formula": "Ba(BF4)2", "space_group": "C2/m", "share_of_atoms": 0.786, "formation_energy_eV_per_atom": -3.502, "structure_is_from": "the Materials Project"}, {"formula": "BaF2", "space_group": "Fm-3m", "share_of_atoms": 0.214, "formation_energy_eV_per_atom": -4.183, "structure_is_from": "the Materials Project"}], "energy_above_that_mixture_meV_per_atom": -5}, "structure": {"cell": {"a": 4.984, "b": 8.501, "c": 4.483}, "sites": [["Ba", "2a", 0, 0.1609, 0], ["B", "2a", 0, 0.6393, 0.095], ["F", "2a", 0, 0.4857, -0.0013], ["F", "2a", 0, 0.6511, 0.4054], ["F", "2a", 0, 0.9826, 0.4974], ["F", "4b", 0.2286, 0.7204, 0.9887]], "relaxed_in": "r²SCAN", "before_relaxation": {"source": "a calculated one, made by putting other elements into a structure from the Materials Project or the Crystallography Open Database and relaxing it with the learned potential PET-OMat", "space_group": "Pmn2_1", "cell": {"a": 5.01, "b": 8.788, "c": 4.549}, "sites": [["Ba", "2a", 0, 0.1619, 0], ["B", "2a", 0, 0.6392, 0.0935], ["F", "2a", 0, 0.4881, 0.0047], ["F", "2a", 0, 0.6553, 0.4027], ["F", "2a", 0, 0.9861, 0.5016], ["F", "4b", 0.2301, 0.7179, 0.9854]]}}, "notes_on_the_results": {"notes": ["Through its 11 F, Ba shares faces with 2 Ba, edges with 6 Ba and 2 B, and corners with 3 B. Through its 4 F, B shares edges with 2 Ba, and corners with 3 Ba.", "An estimate puts this formula's other structure higher. It rests on a stored DFT result in VASP's r²SCAN, shifted by a fit to the scale of our DFT code's r²SCAN. Only the shift depends on a structure that a learned potential relaxed. The nearest is in space group Amm2, and is estimated to lie about 20 meV per atom higher.", "The relaxed crystal is itself among the listed phases, one from our own calculations.", "No moments survive from a start with parallel spins.", "The band gap is indirect, from the zone-boundary point k = (0.5, 0, 0.5) to Γ. The least direct gap lies at Γ. Here k is in the reciprocal axes of the conventional cell."]}, "run_times": {"relaxation_and_ground_state": ["The learned potential PET-MAD, first guess at the structure, which DFT may not use (14 atoms): 13 s on 4 vCPUs (Intel Xeon).", "Our DFT code, r²SCAN single point, 2 runs (14 atoms): 12 s (48 k-points, spin-polarised) and 30 s (216 k-points) on 4 vCPUs.", "Our DFT code, r²SCAN relaxation (14 atoms, 48 k-points, 5 steps): 17 s on 4 vCPUs (Intel Xeon 6975P-C).", "Our DFT code, r²SCAN single point with band energies, 2 runs (14 atoms, 48 k-points): 12 s (bands at 16 k-points) and 37 s (bands at 87 k-points) on 4 vCPUs.", "Together these used 8.1 vCPU-minutes."]}}